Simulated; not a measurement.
{"formula": "Zr5Mn", "space_group": "P4/mmm", "property": "magnetocrystalline anisotropy and orbital moments", "method": {"name": "r²SCAN with spin–orbit coupling, in the projected form, by second variation, summed by tetrahedra", "program": "dft", "known_error": "On 20 ferromagnetic metals in our tests, given their measured structures and orders, it had the measured easy direction for 16 and the anisotropy constant within a factor of two for 10, but another order can reverse its sign. r²SCAN has no unique form for spins that can tilt. On 60 random magnets with small cells, in the DFT code but with smearing, older PAW data and coarser k-meshes, the spin–orbit part in its multicollinear form, which we trust less, differed from the projected form's by a median of 21%, and had the other sign for 6. In the projected form, second variation came within 10% of self-consistent runs for 56 of the 58 of those that had both."}, "notes": ["The anisotropy field is 2K/M, the magnetic hardness is √(K/μ₀M²), and the bound on the energy product is for a coercivity as large as that field.", "The anisotropy is for 0 K, and includes the dipolar energy. We haven't tested the orbital moments against measurements.", "An element's sites are numbered as they come in the structure.", "The remaining notes are on the crystal's structure and ground state.", "r²SCAN can give a metal moments that are too large, or that the real one lacks, and can choose the wrong order."], "caution": "The crystal's structure or ground state is in some doubt; see the notes after the results.", "values": {"anisotropy_constant_MJ_per_m3": 0.6, "anisotropy_energy_meV_per_magnetic_atom": 0.49, "easy_axis": "c", "direction_is_clear_of_the_k_point_error": true, "anisotropy_field_T": 5.1, "magnetic_hardness_parameter": 2.93, "bound_on_the_energy_product_kJ_per_m3": 17, "spin_magnetisation_T": 0.3, "orbital_moments_μB": {"spins along c": {"Zr2": -0.017, "Zr3": -0.01, "Mn": -0.015}, "spins along a": {"Zr2": -0.01, "Zr3": -0.006, "Mn": -0.003}}}, "structure": {"cell": {"a": 3.177, "c": 13.021}, "sites": [["Zr", "1a", 0, 0, 0], ["Zr", "2g", 0, 0, 0.3531], ["Zr", "2h", 0.5, 0.5, 0.1765], ["Mn", "1d", 0.5, 0.5, 0.5]], "relaxed_in": "r²SCAN", "starting_structure": "a calculated one from the Alexandria database"}, "ground_state": {"method": "r²SCAN", "program": "dft", "energy_above_hull_meV_per_atom": 76, "magnetic_order": "ferromagnetic", "kind_of_order_is_decided_in_this_method": false}, "notes_on_the_results": {"notes": ["Spin–orbit coupling is added to the collinear state by second variation. In r²SCAN the spin moments within atomic spheres are Zr2 −0.27, Zr3 0.12, Mn 3.76 μB.", "The easy axis is c. Spins at right angles to it, along a, cost 0.49 meV per magnetic atom more, so K = 0.60 MJ/m³, to within about 0.04 from the k-points and how they are summed.", "In meV per magnetic atom, the energy along a less that along c is made of +0.53 from spin–orbit coupling in second variation with smearing, +0.06 from removing the smearing and −0.10 from the dipolar fields between the atoms (without a sample's shape). Half the change in each element's spin–orbit energy is Zr +0.55, Mn −0.02. That splits what two elements cause together equally between them, and would add up to the first part if second order were exact.", "Orbital moments are means over a site's atoms, projected on orthogonalised (Löwdin) atomic orbitals, in second variation, and positive where parallel to the atom's spin.", "The dipolar part is summed over the spin density of the run without spin–orbit coupling. It leaves out each atom's field on itself, taking an atom to be all the points that lie nearest to it.", "In its projected form, r²SCAN sees the spin density only along the direction that is being tested, so a tilt of the spins away from that direction has no exchange field.", "The finest k-mesh has 2,304 points. The directions' energies are summed on it by tetrahedra, which have no smearing but converge more slowly with the k-mesh. The density, the spin and orbital moments and the elements' shares have a Gaussian smearing of 0.1 eV. The PAW data and the cutoff, of 528 eV, are the defaults of the DFT code.", "The remaining notes are on the crystal's structure and ground state.", "The magnetic order is undecided, since the lowest states are too close to rank with confidence."]}, "run_times": {"this_property": ["r²SCAN single point (6 atoms, 288 k-points, spin-polarised): 60 s on 4 vCPUs (Intel Xeon).", "NumPy and SciPy, dipolar sum over the spin density: 8 s on 4 vCPUs (Intel Xeon).", "r²SCAN single point with force-theorem magnetic anisotropy, continued from the converged state (6 atoms, 288 k-points, 2,304-point k-mesh for the non-self-consistent bands, spin-polarised): 8.4 min on 4 vCPUs (Intel Xeon).", "Together these used 38 vCPU-minutes."]}}